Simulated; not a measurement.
{"formula": "MgFeSnF6", "space_group": "C2", "property": "phonon spectrum", "method": {"name": "harmonic phonons by finite displacements in r²SCAN+U", "program": "Our DFT code for the forces and phonopy 4.13 for the interpolation, with our own scripts for the force constants and sums", "known_error": "In our tests of r²SCAN, 11 of 136 crystals with a measured structure had an imaginary mode, and in 7 crystals whose lowest mode was at 20i to 73i cm⁻¹, VASP's lay within 9 cm⁻¹ of it."}, "notes": ["The force constants are from frozen waves at 6 distinct wavevectors, on a superlattice that is at least 10 Å across.", "The LO–TO splitting is from Born charges and ε∞ found by perturbation theory in our DFT code with PBEsol+U, on the crystal as relaxed in PBEsol+U, with a U of 3.5 eV on Fe, so the longitudinal modes and the highest frequency are less sure than the rest.", "The optical frequencies at Γ are without the shift of the longitudinal modes.", "The zone's boundary is listed only where a wave doubles the cell.", "The dispersion's lines are in the reciprocal axes of the conventional cell, and run from Γ up to the wave that doubles the primitive cell. A point with * is interpolated, which is least sure for the lowest branches, and can make a real mode imaginary. At ζ = 0 the longitudinal modes have their shift for that direction.", "A negative frequency is an imaginary one.", "Wavevectors q are in the reciprocal axes of the conventional cell. After ≡ comes the shortest equivalent one.", "The values leave out spin–orbit coupling.", "The remaining notes are on the crystal's structure and ground state.", "In our tests on five chlorides and bromides, the gap in r²SCAN with a U was up to 1.5 eV too narrow. We have tested no fluoride, whose gap may be several eV too narrow.", "r²SCAN+U can choose the wrong magnetic order, or give one to a crystal that really has none."], "caution": "Some of these results are doubtful; see the notes after them.", "structure": {"cell": {"a": 5.291, "b": 9.518, "c": 5.058, "beta": 90.66}, "sites": [["Mg", "2a", 0, 0, 0], ["Fe", "2a", 0, 0.6723, 0], ["Sn", "2b", 0, 0.3463, 0.5], ["F", "4c", 0.1392, 0.8454, 0.7853], ["F", "4c", 0.1816, 0.1454, 0.798], ["F", "4c", 0.1842, 0.5092, 0.7716]], "relaxed_in": "r²SCAN+U (U = 2.5 eV on Fe)", "starting_structure": "a calculated one from the Alexandria database"}, "values": {"has_imaginary_modes": true, "most_imaginary_frequency_cm-1": -15, "most_imaginary_at": "q = (1/2, 1/2, 1/2)", "highest_frequency_cm-1": 522, "optical_frequencies_at_gamma_cm-1": [74, 97, 106, 130, 133, 134, 151, 172, 188, 203, 209, 211, 269, 272, 296, 299, 317, 343, 364, 407, 424, 436, 439, 452], "highest_longitudinal_frequency_at_gamma_cm-1": 522, "frequencies_at_zone_boundary_cm-1": {"q = (1/2, 1/2, 1/2)": [-15, 64, 78, 84, 88, 94, 109, 124, 140, 154, 163, 188, 205, 220, 261, 269, 286, 296, 318, 323, 365, 376, 391, 424, 446, 455, 470], "q = (1, 0, 1/2) ≡ (0, 1, 1/2)": [17, 54, 76, 88, 91, 101, 109, 123, 142, 158, 169, 182, 207, 222, 264, 279, 281, 299, 304, 322, 348, 396, 406, 413, 434, 457, 473], "q = (1, 0, 0) ≡ (0, 1, 0)": [29, 48, 78, 86, 90, 100, 120, 130, 155, 167, 183, 201, 202, 236, 253, 261, 274, 297, 312, 346, 351, 365, 419, 424, 428, 430, 518], "q = (1/2, 1/2, 0)": [40, 45, 78, 85, 91, 110, 116, 133, 158, 164, 179, 195, 207, 232, 258, 264, 286, 302, 317, 319, 330, 372, 396, 426, 440, 467, 507], "q = (0, 0, 1/2)": [75, 78, 82, 84, 94, 110, 114, 130, 148, 154, 187, 204, 238, 261, 264, 268, 290, 293, 299, 319, 322, 390, 402, 426, 428, 442, 512]}, "dispersion_cm-1": {"(ζ, 0, 0)": {"ζ = 0": [0, 0, 0, 76, 106, 126, 131, 133, 145, 152, 172, 188, 203, 211, 248, 269, 281, 296, 304, 324, 343, 381, 407, 436, 439, 452, 521], "ζ = 1/2*": [46, 69, 73, 83, 91, 96, 113, 148, 153, 168, 181, 199, 211, 221, 257, 265, 287, 304, 310, 320, 326, 365, 404, 422, 443, 475, 500], "ζ = 1": [29, 48, 78, 86, 90, 100, 120, 130, 155, 167, 183, 201, 202, 236, 253, 261, 274, 297, 312, 346, 351, 365, 419, 424, 428, 430, 518]}, "(0, ζ, 0)": {"ζ = 0": [0, 0, 0, 74, 97, 124, 130, 134, 145, 151, 172, 189, 207, 209, 256, 272, 277, 296, 299, 317, 364, 387, 407, 424, 438, 439, 520], "ζ = 1/2*": [10, 47, 73, 78, 88, 112, 122, 124, 137, 162, 188, 196, 207, 226, 246, 268, 270, 300, 313, 315, 364, 380, 413, 424, 434, 434, 519], "ζ = 1": [29, 48, 78, 86, 90, 100, 120, 130, 155, 167, 183, 201, 202, 236, 253, 261, 274, 297, 312, 346, 351, 365, 419, 424, 428, 430, 518]}, "(0, 0, ζ)": {"ζ = 0": [0, 0, 0, 74, 101, 106, 133, 133, 138, 172, 188, 203, 207, 211, 224, 269, 274, 296, 303, 328, 343, 407, 412, 426, 436, 452, 507], "ζ = 1/4*": [42, 44, 61, 94, 100, 109, 120, 128, 142, 178, 181, 201, 227, 233, 239, 268, 273, 293, 308, 327, 335, 401, 406, 426, 432, 447, 509], "ζ = 1/2": [75, 78, 82, 84, 94, 110, 114, 130, 148, 154, 187, 204, 238, 261, 264, 268, 290, 293, 299, 319, 322, 390, 402, 426, 428, 442, 512]}}, "density_of_states": {"bin_width_cm-1": 40, "percent_of_modes": [2, 10, 14, 10, 9, 8, 9, 11, 5, 5, 8, 6, 3, 0], "percent_imaginary": "<0.1"}, "mean_frequency_cm-1": null, "zero_point_energy_meV_per_atom": null, "vibrational_entropy_J_per_K_mol_atoms": null, "isochoric_heat_capacity_J_per_K_mol_atoms": null}, "ground_state": {"method": "r²SCAN+U", "program": "our DFT code", "energy_above_hull_meV_per_atom": 69, "magnetic_order": "ferromagnetic", "kind_of_order_is_decided_in_this_method": false}, "notes_on_the_results": {"notes": ["There are imaginary modes at 1 of the 6 wavevectors that were calculated. The lowest calculated mode is 15i cm⁻¹ at q = (1/2, 1/2, 1/2). It has 45% of its kinetic energy on F, 30% on Sn and 17% on Fe. F moves furthest. So the crystal would probably distort at 0 K, unless zero-point motion prevents it. Heat can make such a structure stable, which harmonic phonons can't show.", "The sums over the modes don't count as values, since they need every mode to be real. With every imaginary mode taken as a real one of the same size, the sums over the zone give a mean frequency of 240 cm⁻¹, a zero-point energy of 44.7 meV per atom, and at 298 K an entropy of 27.9 and a heat capacity of 21.8 J/(K·mol of atoms).", "The forces are those of its calculated ferromagnetic order at 0 K.", "The remaining notes are on the crystal's structure and ground state.", "The magnetic order is undecided, since the lowest states are too close to rank with confidence.", "The gap depends on the order: in r²SCAN+U and on the same k-points, another state, with opposed spins and no net moment, has a gap that is 0.09 eV wider."]}, "run_times": {"this_property": ["Our DFT code, r²SCAN+U single point, 33 runs (9 atoms, 128 k-points, spin-polarised): 27 to 51 s each on 4 vCPUs (AMD EPYC), summing to 22 min.", "Our DFT code, r²SCAN+U single point, 98 runs (18 atoms, 64 k-points, spin-polarised): 14 to 44 s each on 16 vCPUs (AMD EPYC), summing to 42 min.", "Our DFT code, PBEsol+U single point, 4 runs (9 atoms, spin-polarised): from 8 s (45 k-points, light settings) to 15 s (81 k-points) on 4 vCPUs (AMD EPYC), summing to 44 s.", "Our DFT code, PBEsol+U search for the lowest filling of the orbitals, 2 runs (9 atoms, 3×3×3 k-mesh, spin-polarised, light settings): 7 to 19 s each on 4 vCPUs (AMD EPYC).", "Our DFT code, PBEsol+U relaxation (9 atoms, 81 k-points, spin-polarised, 9 steps): 38 s on 4 vCPUs (AMD EPYC).", "Our DFT code, PBEsol+U relaxation (9 atoms, 300 k-points, spin-polarised, 2 steps): 14 s on 16 vCPUs (AMD EPYC).", "Our DFT code, PBEsol+U single point with band energies (9 atoms, 300 k-points, bands at 153 k-points, spin-polarised): 18 s on 16 vCPUs (AMD EPYC).", "Our DFT code, PBEsol+U single point with band energies (9 atoms, 300 k-points, bands at 21 k-points, spin-polarised): 30 s on 4 vCPUs (AMD EPYC).", "Our DFT code, PBEsol+U DFPT permittivity and Born charges with their ground state (9 atoms, 81 k-points, 160-point k-mesh for the field's response in a reduced basis, 432-point k-mesh for the sum of the electric susceptibility, spin-polarised): 1.9 min on 16 vCPUs (AMD EPYC).", "phonopy, phonon spectrum and thermal properties from given force constants (9 atoms): 5 s on 4 vCPUs (AMD EPYC).", "phonopy, phonon density of states from given force constants (9 atoms): 3 s on 4 vCPUs (AMD EPYC).", "phonopy, phonon dispersion from given force constants (9 atoms): 2 s on 4 vCPUs (AMD EPYC).", "Together these used 14 vCPU-hours."]}}